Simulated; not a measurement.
{"formula": "YbZn2As2", "space_group": "P-3m1", "property": "electric field gradients and quadrupole couplings", "method": {"name": "r²SCAN", "program": "dft", "known_error": "In our tests on 74 crystals, 83 quadrupole couplings of various elements lay typically 10% from the measured ones, and within 25% four times in five, though small ones can be far off."}, "notes": ["The gradients are for atoms at rest. Vzz is the tensor's principal value of largest size. A coupling is the size of eQVzz/h, for the isotope's tabulated quadrupole moment Q (Stone, IAEA, INDC(NDS)-0833, 2021).", "Spin–orbit coupling is left out, which can move the gradients at and beside Yb. In our tests it moved some heavy elements' by next to nothing, and Bi's in Bi₂Se₃ by over half.", "The remaining notes are on the crystal's structure and ground state.", "r²SCAN binds trivalent Yb too weakly, by about 0.6 eV for each Yb atom beyond its usual error, and divalent YbCl₂ by 0.4, in our tests against measurement."], "caution": "Some of these results are doubtful; see the notes after them.", "values": {"sites": {"Yb": {"Vzz_1e21_V_per_m2": null}, "Zn": {"Vzz_1e21_V_per_m2": 0.52, "asymmetry": 0.0, "isotope": "67Zn", "quadrupole_coupling_size_MHz": 1.54, "highest_NQR_line_MHz": 0.463}, "As": {"Vzz_1e21_V_per_m2": -2.01, "asymmetry": 0.0, "Vzz_axis": "along c (towards a neighbouring Zn)", "isotope": "75As", "quadrupole_coupling_size_MHz": 15.1, "highest_NQR_line_MHz": 7.57}}}, "structure": {"cell": {"a": 4.155, "c": 6.818}, "sites": [["Yb", "1a", 0, 0, 0], ["Zn", "2d", "1/3", "2/3", 0.365], ["As", "2d", "1/3", "2/3", 0.7444]], "relaxed_in": "r²SCAN", "starting_structure": "a calculated one from the Materials Project"}, "ground_state": {"method": "r²SCAN", "program": "dft", "energy_above_hull_meV_per_atom": 0, "magnetic_order": "none"}, "notes_on_the_results": {"notes": ["In 10²¹ V/m², Vzz comes out as +0.21 (asymmetry 0.00) at Yb. That isn't given as a value, since the f shell may be partly filled, and this calculation can't be relied on for which of its orbitals are filled.", "By Löwdin's projections, As's p orbital along the axis of Vzz holds 1.50 electrons, and the two across it 1.46 each on average. These counts move charge from anions to cations, so they compare only between sites with like neighbours, and to about 0.03 electron. In our tests an imbalance of under 0.2 electron followed the gradient poorly.", "At Zn, a coarser mesh of k-points may change the gradient by up to a quarter, or by 0.04 × 10²¹ V/m² where it is small.", "The remaining notes are on the crystal's structure and ground state.", "r²SCAN puts ytterbium's filled 4f states too high, which often closes a gap. In that functional the crystal's electrons nearly fill whole bands, so the real one may well be a semiconductor.", "Spin–orbit coupling takes the ground state's density of states at the Fermi level from 0.14 to 1.52 per eV per atom. So large a change may come from a sharp peak, and is then unreliable."]}, "run_times": {"this_property": ["r²SCAN single point with electric field gradients (5 atoms, 4,356 k-points): 17 s on 16 vCPUs (AMD EPYC).", "r²SCAN single point with electric field gradients (5 atoms, 2,250 k-points): 26 s on 4 vCPUs (AMD EPYC).", "r²SCAN single point (5 atoms, 1,125 k-points): 23 s on 4 vCPUs (AMD EPYC).", "Together these used 7.8 vCPU-minutes."]}}